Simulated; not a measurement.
{"formula": "BaCuNiF7", "space_group": "C2", "property": "refractive index and optical absorption", "method": {"name": "r²SCAN+U by independent particles, moved to HSE06's gap, without excitons, local fields, phonons or spin–orbit coupling", "program": "dft", "known_error": "We have no test on magnets, and in our tests on 54 other crystals with direct gaps over 1.2 eV, it missed the refractive index measured below the gap by 3% on average."}, "notes": ["The onsets share the error of HSE06's gap. In our tests on 44 magnetic insulators of 3d metals, HSE06 missed the measured gap, mostly an edge of absorption, by 0.7 eV on average, and was usually too wide.", "The remaining notes are on the crystal's structure and ground state.", "r²SCAN+U can choose the wrong magnetic order, or give one to a crystal that really has none."], "caution": "Some of these results are doubtful; see the notes after them.", "values": {"refractive_index_at_long_wavelengths": 1.79, "electronic_permittivity": 3.2, "refractive_index_at_589_nm": 2.0, "refractive_index_at_589_nm_by_polarisation": {"along b": 1.8, "perpendicular to the bc plane": 1.95, "along c": 2.29}, "birefringence_at_long_wavelengths": 0.088, "birefringence_at_589_nm": 0.493, "abbe_number": null, "onset_of_direct_absorption_at_1_per_μm_eV": 1.95, "onset_above_band_gap_eV": 0.02, "onset_of_direct_absorption_at_10_per_μm_eV": 2.05, "direct_absorption_at_589_nm_per_μm": 11, "efficiency_of_an_ideal_solar_cell_0.5_μm_thick_by_direct_absorption_percent": 22.8}, "structure": {"cell": {"a": 10.702, "b": 9.785, "c": 5.472, "beta": 117.38}, "sites": [["Ba", "2a", 0, 0, 0], ["Ba", "2b", 0, 0.3637, 0.5], ["Cu", "4c", 0.1863, 0.5707, 0.1291], ["Ni", "4c", 0.1894, 0.7933, 0.6322], ["F", "2a", 0, 0.4929, 0], ["F", "2b", 0, 0.8766, 0.5], ["F", "4c", 0.1243, 0.2244, 0.2594], ["F", "4c", 0.1261, 0.6337, 0.7671], ["F", "4c", 0.1312, 0.7286, 0.2496], ["F", "4c", 0.1352, 0.1375, 0.7649], ["F", "4c", 0.2443, 0.4722, 0.469], ["F", "4c", 0.2429, 0.4056, 0.0137]], "relaxed_in": "r²SCAN+U (U = 2.4 eV on Ni)", "starting_structure": "a guess, made by putting other elements into another crystal's structure, and relaxing or resizing it with learned potentials"}, "ground_state": {"method": "r²SCAN+U", "program": "dft", "energy_above_hull_meV_per_atom": 0, "magnetic_order": "antiferromagnetic"}, "notes_on_the_results": {"notes": ["Every transition is moved up by 1.05 eV, which makes the least direct gap 1.94 eV, as in HSE06. That is also its band gap, to within 0.02 eV.", "The transition across r²SCAN+U's least direct gap is weak: its Kane energy 2|p|²/m is 0.02 eV, as a mean over polarisations. That is summed over the 2 transitions within about 0.03 eV of the lowest. No transition at that point up to 3.0 eV higher has a mean Kane energy of 1 eV.", "The polarisations' onsets lie close together: their spread, from where one reaches 1 per μm to where all do, is 0.04 eV.", "Up to 9 eV, the mean ε₂, smoothed by 0.1 eV, has 6 peaks, of which the lowest in energy and the most prominent are 1.8 at 2.1 eV, 2.0 at 2.8 eV, 1.5 at 3.4 eV and 1.7 at 5.0 eV.", "Light of 589 nm lies above the direct gap, so the index there is the real part of a complex one, which we haven't tested and which can change fast with the wavelength. The mean index doesn't rise from 656 nm to 486, where it is 2.08 and 1.82, so it has no Abbe number.", "Sunlight (AM1.5G) offers 16.1 mA/cm² above the band gap of 1.93 eV, of which a film 500 nm thick on a mirror, with no reflection at its front, absorbs 15.2. With only the radiative loss of a perfect absorber with that gap, a film's efficiency would be 22.8%. That is as uncertain as the absorption near the edge.", "The shift exceeds the gap that it corrects, so the strength of the absorption near the edge is uncertain. Where that absorption is strong, the index is uncertain too, even at long wavelengths. In a magnet one shift for all transitions is crude, and those within an ion's own shell, which colour many such crystals, are missing.", "The remaining notes are on the crystal's structure and ground state.", "The crystal has moments on Cu, which has no U, and in our tests on such compounds the gap in r²SCAN+U was typically a third of HSE06's."]}, "run_times": {"this_property": ["HSE06 single point with band energies (40 atoms, 16 k-points, bands at 4 k-points, spin-polarised): 84 s on 32 vCPUs (AMD EPYC).", "r²SCAN+U single point with independent-particle optics (40 atoms, 84 k-points, 345 bands, k·p interpolation between the k-points, spin-polarised): 5.2 min on 16 vCPUs (AMD EPYC).", "r²SCAN+U single point with independent-particle optics (40 atoms, 84 k-points, 1 k-point for the optics, 90 empty bands, spin-polarised): 2.7 min on 16 vCPUs (AMD EPYC).", "Together these used 2.9 vCPU-hours."]}}